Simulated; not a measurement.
{"formula": "LiPb2IrO6", "space_group": "R3", "property": "relaxed structure and formation energy", "method": {"name": "r²SCAN", "program": "The DFT code, and the DFT code for spin–orbit coupling, in r²SCAN's locally collinear form", "known_error": "On oxides and halides in our tests, it missed measured formation enthalpies by 0.07 eV per atom and volumes by 1% on average. Its competing phases and elements may have used any of our builds. Put on one zero, their energies agreed within 0.13 meV per atom in nine of ten, but about one magnetic run in fifty ended in another state."}, "notes": ["A learned potential took the relaxation's first steps, and DFT finished it. No distortion of lower symmetry was looked for, except any that an order of spins or orbitals brings, so the crystal may be unstable against one.", "The values with spin–orbit coupling rest on a further run, with no atom moved and the spins started along c. All the others leave it out. In our tests on four compounds of Pb, formation energies lay 0.12 eV per atom below measured enthalpies on average without the coupling, and 0.03 below with it.", "The hull is built from a list of measured and predicted phases of these elements, in the same method. Most of those were relaxed by a learned potential and then loosely by DFT, which in a few left the potential's cell as it was.", "In our tests the cohesive energies of 22 transition metals missed by 0.4 eV per atom on average, and a compound carries its elements' errors in proportion.", "Without spin–orbit coupling, which lowers free atoms of Tl, Pb, Bi and Po, the cohesive energy is too high.", "The states at the Fermi level are averaged over about 0.1 eV.", "A label such as Pb1 counts that element's sites, in the structure's order.", "The formation energy is relative to bcc Li, fcc Pb, fcc Ir and O₂ molecules.", "Without a U, r²SCAN can turn an insulating oxide or halide with moments into a metal.", "r²SCAN can give a metal moments that are too large, or that the real one lacks, and can choose the wrong order."], "structure": {"cell": {"a": 5.588, "c": 13.953}, "sites": [["Li", "3a", 0, 0, 0], ["Pb", "3a", 0, 0, 0.231], ["Pb", "3a", 0, 0, 0.7445], ["Ir", "3a", 0, 0, 0.5205], ["O", "9b", 0.0348, 0.6187, 0.2723], ["O", "9b", 0.0797, 0.3448, 0.1137]], "relaxed_in": "r²SCAN", "before_relaxation": {"source": "a calculated one from the Alexandria database", "space_group": "R3", "cell": {"a": 5.667, "c": 14.405}, "sites": [["Li", "3a", 0, 0, 0], ["Pb", "3a", 0, 0, 0.2322], ["Pb", "3a", 0, 0, 0.7461], ["Ir", "3a", 0, 0, 0.5265], ["O", "9b", 0.0365, 0.6202, 0.2768], ["O", "9b", 0.0803, 0.3479, 0.1204]]}}, "values": {"formation_energy_eV_per_atom": -1.192, "energy_above_hull_meV_per_atom": 37, "cohesive_energy_eV_per_atom": 4.33, "band_gap_eV": 0.0, "states_at_fermi_level_per_eV_per_atom": 0.32, "unenhanced_sommerfeld_coefficient_mJ_per_K2_per_mol_of_atoms": 0.76, "density_g_per_cm3": 9.37, "volume_Å3_per_atom": 12.58, "magnetic_order": "ferromagnetic", "kind_of_order_is_decided_in_this_method": true, "net_moment_μB_per_formula_unit": 0.55, "formation_energy_with_spin_orbit_eV_per_atom": -1.144, "band_gap_with_spin_orbit_eV": 0.0, "states_at_fermi_level_with_spin_orbit_per_eV_per_atom": 0.37, "dimensions_of_bonding": 3, "is_polar": true, "nearest_neighbours_Å": {"Ir–O": 1.94, "Li–O": 2.05, "Pb–O": 2.31}, "neighbours": {"Li": "6 O (3 at 2.05 and 3 at 2.36 Å) [LiO₆ octahedron, uneven bonds, angles 80 to 104°]", "Pb1": "6 O (3 at 2.31 and 3 at 2.39 Å)", "Pb2": "6 O (3 at 2.33 and 3 at 2.48 Å)", "Ir": "6 O (3 at 1.94 and 3 at 1.95 Å) [IrO₆ octahedron, angles 87 to 95°]", "O1": "1 Ir at 1.95 Å, 1 Li at 2.05 Å and 2 Pb at 2.31 and 2.48 Å", "O2": "1 Ir at 1.94 Å, 2 Pb at 2.33 and 2.39 Å and 1 Li at 2.36 Å"}, "shortest_distances_of_other_pairs_Å": {"Pb–Ir": 3.13, "Li–Pb": 3.22, "Li–Ir": 3.82, "Pb–Pb": 3.87}, "lowest_mixture_of_other_formulas": [{"formula": "Pb3IrO7", "space_group": "Cmcm", "share_of_atoms": 0.605, "formation_energy_eV_per_atom": -1.067, "structure_is_by_analogy": true}, {"formula": "Li4IrO5", "space_group": "P-1", "share_of_atoms": 0.25, "formation_energy_eV_per_atom": -1.69, "structure_is_by_analogy": true}, {"formula": "Pb2Ir2O7", "space_group": "Fd-3m", "share_of_atoms": 0.11, "formation_energy_eV_per_atom": -1.102, "structure_is_from": "the Materials Project"}, {"formula": "Pb3O4", "space_group": "P4_2/mbc", "share_of_atoms": 0.035, "formation_energy_eV_per_atom": -1.166, "structure_is_from": "the Materials Project"}], "energy_above_that_mixture_meV_per_atom": 37}, "notes_on_the_results": {"notes": ["Through its 6 O, Li shares a face with 1 Pb, edges with 3 Pb, and corners with 3 Pb and 6 Ir. Through its 6 O, Pb1 shares a face with 1 Li, edges with 3 Ir, and corners with 3 Li and 6 Pb (Pb–O–Pb 110 to 117°). Through its 6 O, Pb2 shares a face with 1 Ir, edges with 3 Li, and corners with 6 Pb (Pb–O–Pb 110 to 117°) and 3 Ir. Through its 6 O, Ir shares a face with 1 Pb, edges with 3 Pb, and corners with 6 Li and 3 Pb.", "Another structure of this formula, one built by analogy with a form of LiSr₂IrO₆, in space group P2_1/c, lies 11 meV per atom below the crystal. That structure has a formation energy of −1.204 eV per atom and 12.2 Å³ per atom, and is listed with 20 atoms in its primitive cell. On its own mesh of k-points, that structure's gap is zero in r²SCAN (a full calculation may find another magnetic order, and a gap that differs by about 1 eV).", "Spin–orbit coupling takes its largest spin moment from 0.30 to 0.14 μB.", "The run with the coupling was started afresh, and also from larger moments. The starts ended within 0.1 meV per atom of each other, and the first is given.", "With spin–orbit coupling, Ir's spin density can point many ways within each atom, and r²SCAN has no unique form for that. The run with it takes the locally collinear form, which follows the spin's direction at each point. The gap and Ir's spin can depend strongly on that choice, and on the code. The projected form, which is the DFT code's default and takes only the spin along one axis, tends to give narrower gaps, and the multicollinear form wider ones. None is known to be the most accurate. We haven't tested this form's energies or densities of states against another code."]}, "run_times": {"relaxation_and_ground_state": ["The learned potential PET-MAD, first guess at the structure, which DFT may not use (10 atoms): 13 s on 4 vCPUs (Intel Xeon).", "r²SCAN single point, 8 runs (10 atoms): from 11 s (162 k-points, light settings) to 37 s (98 k-points, spin-polarised, light settings) on 4 vCPUs (Intel Xeon), summing to 3.0 min.", "r²SCAN single point, 8 runs: from 10 s (20 atoms, 81 k-points, spin-polarised, light settings) to 4.9 min (40 atoms, 256 k-points, spin-polarised) on 16 vCPUs, summing to 8.1 min.", "r²SCAN relaxation, 6 runs: from 10 s (10 atoms, 7×7×7 k-mesh, 5 steps) to 4.4 min (40 atoms, 84 k-points, spin-polarised, 6 steps) on 16 vCPUs, summing to 8.6 min.", "r²SCAN single point with band energies (10 atoms, 1,024 k-points, bands at 294 k-points, spin-polarised): 63 s on 16 vCPUs (Intel Xeon).", "r²SCAN single point (10 atoms, 196 k-points, with the density of states on a finer mesh, spin-polarised): 91 s on 4 vCPUs (Intel Xeon).", "r²SCAN+SOC single point, 2 runs (10 atoms, 196 k-points, with the density of states on a finer mesh): 13 to 19 min each on 4 vCPUs (Intel Xeon).", "Together these used 7.2 vCPU-hours."]}}